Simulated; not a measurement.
{"material": "amorphous SiO₂/largely crystalline HfO₂ with an oxide layer of 50% Mg and 50% Rb", "family": "dipole layers between amorphous silica and largely crystalline hafnia", "design": {"dopant": "Rb", "codopant": "Mg", "share": 50}, "added_cations_1e14_per_cm2": {"Mg": 3.63, "Rb": 3.63}, "method": "Learned potentials made this structure. NEP89 quenched the two films, and PET-MAD relaxed them, and then, with every mass set to 25 u, melted the middle of the stack at 5000 K, held it at 3200 K for 4.5 ps, cooled it to 1400 K in 9 ps and then to 100 K, and relaxed it. r²SCAN at 500 eV (PAW, Γ point, dipole correction) then relaxed it for up to 12 steps, towards 0.12 eV/Å. Atoms tagged 0 stayed where the potentials put them, and those tagged 2 moved as one body. The undoped stacks' and crystalline oxides' values were calculated beforehand in the DFT code, with the same PAW files. A threshold shift is the vacuum step of a blank, which is the same stack with a layer of HfO₂, less this stack's.", "check_against_measurements": "This method missed its check: for six elements, differences between mean shifts were 0.32 V off, where 0.25 was allowed and predicting no change gives 0.44. That supports a large change's direction, and not its size. The other quantities are unchecked. No measured shift was compared for Rb.", "limits": "There is no silicon channel, gate metal or fixed charge, and the layer was put at the interface by hand. The potentials have no explicit long-range electrostatics. PET-MAD's energies favour large dipoles more than r²SCAN's do, so it probably exaggerates differences between layers. The slab's free faces can set its gap. The melt's height is fixed by an assumed volume for each oxide, which the added thickness mostly repeats.", "note": "This is one small glass. Its step scatters from glass to glass by 0.6 to 1.2 V, depending on the layer, so only the mean of many is a prediction. A state's shares are as the DFT code divides it among the atoms, and another division would give other shares.", "zero_of_the_shifts": "The blank only adds HfO₂ to HfO₂, which should shift nothing, yet its vacuum step lies 0.26 ± 0.05 V from that of the stack with no layer, for an unknown cause. So the zero of these shifts is unsure by about that much, and those from the blank were mostly more negative than the measured ones.", "threshold_shift_of_all_cells_V": {"mean": -1.329, "standard_error": 0.092, "cells": 126, "mean_from_the_stack_with_no_layer": -1.071}, "r2SCAN": {"vacuum_step_hafnia_less_silica_eV": 1.168, "slab_gap_eV": 2.734, "highest_filled_state_shares": {"O": 0.93, "Si": 0.0, "Hf": 0.04, "Mg": 0.01, "Rb": 0.01}, "lowest_empty_state_shares": {"O": 0.67, "Si": 0.23, "Hf": 0.0, "Mg": 0.03, "Rb": 0.08}, "threshold_shift_V": -2.669, "largest_force_left_eV_per_angstrom": 0.097, "dopants": {"Mg": {"effective_coordination_number": 3.5, "oxygen_bond_angstrom": 1.959, "share_of_its_oxygens_on_Si": 0.46, "share_of_its_oxygens_on_Hf": 0.62}, "Rb": {"effective_coordination_number": 5.55, "oxygen_bond_angstrom": 2.972, "share_of_its_oxygens_on_Si": 0.72, "share_of_its_oxygens_on_Hf": 0.36}}, "Si_O_Si_bridges": 45, "oxygens_on_one_Si": 7, "O_O_bonds": 0}, "structure_from_the_learned_potentials": {"cell_angstrom": [10.5, 10.5, 29.0], "elements": "O Si O O O O Si O O O Si O O O Si O O Si O Si O Si O O O Si O Si Si O Si Si O O O O Si O O O O O Si O O O O O Si Si Si Si O O O O O O O O Si O O Si Si Si O O Si O Si O O Hf O Hf Hf Hf Hf O Hf O Hf Hf O O Hf O Hf O Hf O Hf O O Hf O O O Hf O Hf O O O O O O O O O O Hf O O O O O O O O O O O Hf Hf Hf O Hf O O Hf O O O O Hf O Hf O Hf O O O Mg Rb O Mg O O O Rb O Mg O Rb Mg Rb", "tags": "01010000100110100100010101110100001000111101111011010101101111101001001111221122122112121211222211111221222112212122211112221221111212111222212111111111111111", "positions_angstrom": [[2.121, 7.28, 5.377], [6.504, 8.643, 10.117], [10.264, 1.556, 8.112], [5.418, 9.231, 13.674], [2.691, 8.242, 7.867], [8.355, 8.876, 6.932], [4.831, 10.38, 6.261], [0.05, 10.174, 6.151], [10.41, 3.208, 12.223], [6.27, 8.581, 8.5], [0.687, 0.964, 6.888], [2.561, 9.236, 11.873], [1.185, 2.254, 10.128], [10.127, 7.461, 5.748], [1.648, 7.869, 11.609], [0.096, 8.623, 8.164], [5.405, 4.219, 6.527], [5.282, 5.885, 10.333], [1.073, 3.748, 7.717], [0.381, 2.865, 8.871], [3.674, 9.359, 5.682], [10.382, 4.44, 11.129], [3.021, 3.514, 5.854], [8.88, 9.601, 12.764], [0.8, 4.905, 5.393], [2.536, 6.757, 16.089], [6.618, 5.333, 11.231], [5.59, 10.316, 12.489], [0.868, 6.426, 5.961], [5.281, 7.447, 10.555], [1.425, 3.586, 6.142], [3.498, 0.993, 8.484], [4.831, 1.484, 5.787], [4.603, 10.494, 7.853], [7.758, 9.926, 10.238], [6.742, 6.724, 6.77], [9.913, 8.779, 6.702], [4.023, 2.496, 8.086], [3.27, 0.69, 10.055], [1.375, 5.024, 11.137], [9.683, 8.2, 14.799], [9.243, 5.487, 11.438], [6.857, 8.356, 7.014], [3.995, 5.092, 10.874], [2.707, 6.849, 12.328], [9.851, 3.847, 9.668], [7.771, 7.528, 10.412], [1.055, 6.288, 7.58], [2.8, 5.185, 11.99], [7.899, 6.362, 11.484], [1.317, 7.613, 8.47], [9.371, 8.149, 13.237], [0.813, 2.128, 5.739], [0.23, 7.854, 12.357], [2.126, 0.716, 7.631], [4.198, 0.736, 12.523], [1.588, 1.029, 12.238], [6.137, 9.443, 6.018], [9.495, 1.069, 11.241], [1.469, 7.528, 10.059], [2.93, 0.336, 11.603], [3.073, 4.334, 13.246], [2.498, 7.16, 17.733], [5.452, 5.758, 7.14], [8.272, 0.048, 11.617], [3.242, 7.932, 6.349], [4.287, 6.706, 6.534], [5.507, 9.687, 11.003], [4.372, 2.923, 6.542], [5.309, 5.519, 8.747], [0.398, 1.824, 11.507], [8.147, 7.066, 12.953], [4.326, 2.011, 19.875], [7.82, 5.758, 18.024], [2.57, 3.378, 21.602], [4.32, 4.792, 22.088], [4.381, 5.749, 18.149], [9.509, 3.079, 19.485], [4.32, 10.039, 22.101], [6.075, 5.904, 21.807], [6.072, 8.331, 19.466], [9.569, 3.374, 21.606], [0.82, 4.789, 22.088], [2.54, 8.462, 19.479], [9.66, 4.455, 17.989], [2.57, 0.652, 21.805], [9.617, 8.364, 19.458], [4.319, 8.665, 23.573], [0.874, 0.587, 18.038], [7.816, 3.416, 23.56], [4.286, 0.603, 18.455], [6.044, 4.549, 17.929], [9.571, 2.123, 23.19], [2.569, 8.626, 21.618], [4.317, 3.42, 23.558], [0.821, 10.037, 22.101], [0.559, 0.688, 16.111], [5.802, 9.685, 17.965], [0.821, 2.039, 19.552], [0.811, 5.722, 18.327], [6.01, 1.708, 17.932], [7.822, 4.79, 22.091], [0.82, 6.224, 23.618], [7.79, 9.765, 19.846], [4.321, 0.981, 23.618], [6.067, 3.379, 21.604], [6.068, 8.627, 21.618], [0.848, 9.751, 19.96], [7.816, 7.252, 19.556], [0.821, 0.98, 23.619], [0.823, 3.418, 23.558], [6.972, 0.753, 12.404], [2.571, 7.371, 23.197], [4.36, 4.542, 19.919], [7.826, 6.223, 23.621], [9.57, 0.646, 21.81], [6.072, 0.652, 21.807], [0.859, 7.217, 19.71], [0.82, 4.515, 19.99], [2.711, 7.943, 15.055], [8.093, 5.64, 16.051], [9.572, 5.902, 21.803], [9.568, 8.623, 21.616], [4.32, 6.225, 23.617], [6.088, 3.162, 19.487], [7.819, 10.037, 22.103], [6.071, 2.128, 23.188], [9.379, 1.698, 17.945], [2.572, 3.146, 19.499], [7.809, 4.528, 19.873], [2.733, 1.828, 17.875], [2.571, 2.128, 23.187], [4.296, 9.766, 20.018], [2.569, 5.904, 21.802], [2.57, 4.589, 18.089], [1.092, 5.933, 16.068], [7.741, 0.528, 18.202], [7.821, 0.978, 23.623], [9.572, 7.37, 23.197], [0.821, 8.665, 23.573], [6.072, 7.373, 23.199], [4.325, 7.245, 19.556], [7.816, 8.664, 23.574], [6.134, 7.149, 17.603], [9.742, 6.595, 15.877], [2.382, 2.975, 15.389], [2.622, 9.841, 18.031], [6.429, 8.799, 16.352], [9.759, 9.655, 17.952], [3.875, 5.814, 16.124], [7.764, 10.201, 16.284], [9.168, 2.941, 15.57], [7.747, 2.002, 19.784], [3.694, 8.297, 13.515], [9.654, 6.991, 17.826], [6.933, 2.476, 9.648], [9.66, 9.845, 15.95], [5.852, 5.098, 14.479]]}, "structure_after_r2SCAN": {"cell_angstrom": [10.5, 10.5, 29.0], "elements": "O Si O O O O Si O O O Si O O O Si O O Si O Si O Si O O O Si O Si Si O Si Si O O O O Si O O O O O Si O O O O O Si Si Si Si O O O O O O O O Si O O Si Si Si O O Si O Si O O Hf O Hf Hf Hf Hf O Hf O Hf Hf O O Hf O Hf O Hf O Hf O O Hf O O O Hf O Hf O O O O O O O O O O Hf O O O O O O O O O O O Hf Hf Hf O Hf O O Hf O O O O Hf O Hf O Hf O O O Mg Rb O Mg O O O Rb O Mg O Rb Mg Rb", "tags": "01010000100110100100010101110100001000111101111011010101101111101001001111221122122112121211222211111221222112212122211112221221111212111222212111111111111111", "positions_angstrom": [[2.121, 7.28, 5.377], [6.552, 8.607, 10.107], [10.264, 1.556, 8.112], [5.461, 9.148, 13.564], [2.691, 8.242, 7.867], [8.355, 8.876, 6.932], [4.831, 10.38, 6.261], [0.05, 10.174, 6.151], [10.455, 3.199, 12.208], [6.27, 8.581, 8.5], [0.687, 0.964, 6.888], [2.606, 9.199, 11.838], [1.206, 2.254, 10.109], [10.127, 7.461, 5.748], [1.684, 7.839, 11.601], [0.096, 8.623, 8.164], [5.405, 4.219, 6.527], [5.298, 5.876, 10.34], [1.073, 3.748, 7.717], [0.381, 2.865, 8.871], [3.674, 9.359, 5.682], [10.388, 4.424, 11.113], [3.021, 3.514, 5.854], [8.992, 9.628, 12.783], [0.8, 4.905, 5.393], [2.539, 6.654, 15.94], [6.626, 5.297, 11.208], [5.618, 10.268, 12.428], [0.868, 6.426, 5.961], [5.322, 7.437, 10.595], [1.425, 3.586, 6.142], [3.498, 0.993, 8.484], [4.831, 1.484, 5.787], [4.603, 10.494, 7.853], [7.848, 9.82, 10.274], [6.742, 6.724, 6.77], [9.913, 8.779, 6.702], [4.023, 2.496, 8.086], [3.28, 0.688, 10.046], [1.371, 5.02, 11.039], [9.715, 8.088, 14.741], [9.235, 5.434, 11.472], [6.857, 8.356, 7.014], [4.004, 5.074, 10.83], [2.727, 6.786, 12.286], [9.839, 3.831, 9.657], [7.79, 7.42, 10.276], [1.055, 6.288, 7.58], [2.785, 5.129, 11.921], [7.906, 6.336, 11.44], [1.317, 7.613, 8.47], [9.405, 8.125, 13.193], [0.813, 2.128, 5.739], [0.244, 7.808, 12.292], [2.126, 0.716, 7.631], [4.244, 0.709, 12.484], [1.603, 0.987, 12.21], [6.137, 9.443, 6.018], [9.513, 1.081, 11.221], [1.494, 7.522, 10.043], [2.955, 0.302, 11.598], [3.011, 4.189, 13.115], [2.509, 7.028, 17.577], [5.452, 5.758, 7.14], [8.333, 0.019, 11.626], [3.242, 7.932, 6.349], [4.287, 6.706, 6.534], [5.548, 9.71, 10.91], [4.372, 2.923, 6.542], [5.309, 5.519, 8.747], [0.43, 1.813, 11.494], [8.124, 7.137, 12.849], [4.372, 1.881, 19.694], [7.854, 5.632, 17.871], [2.609, 3.245, 21.419], [4.36, 4.659, 21.905], [4.414, 5.637, 17.983], [9.55, 2.953, 19.302], [4.359, 9.906, 21.918], [6.114, 5.771, 21.624], [6.114, 8.214, 19.309], [9.608, 3.241, 21.423], [0.859, 4.657, 21.905], [2.576, 8.338, 19.312], [9.714, 4.326, 17.798], [2.609, 0.519, 21.622], [9.65, 8.239, 19.295], [4.358, 8.532, 23.39], [0.932, 0.454, 17.885], [7.855, 3.284, 23.378], [4.334, 0.476, 18.28], [6.065, 4.418, 17.717], [9.61, 1.99, 23.007], [2.609, 8.493, 21.435], [4.356, 3.287, 23.376], [0.86, 9.905, 21.918], [0.615, 0.571, 15.942], [5.861, 9.567, 17.797], [0.863, 1.911, 19.364], [0.846, 5.598, 18.179], [6.048, 1.598, 17.735], [7.861, 4.657, 21.908], [0.859, 6.091, 23.436], [7.828, 9.633, 19.671], [4.36, 0.848, 23.435], [6.106, 3.247, 21.421], [6.107, 8.494, 21.435], [0.888, 9.629, 19.76], [7.846, 7.118, 19.389], [0.86, 0.847, 23.437], [0.862, 3.286, 23.376], [7.006, 0.706, 12.376], [2.61, 7.238, 23.014], [4.402, 4.416, 19.72], [7.865, 6.091, 23.438], [9.609, 0.514, 21.627], [6.112, 0.519, 21.624], [0.896, 7.091, 19.555], [0.858, 4.376, 19.803], [2.648, 7.884, 14.945], [8.123, 5.497, 15.875], [9.611, 5.769, 21.62], [9.608, 8.49, 21.433], [4.359, 6.092, 23.434], [6.123, 3.033, 19.301], [7.858, 9.904, 21.92], [6.11, 1.995, 23.005], [9.415, 1.588, 17.757], [2.617, 3.019, 19.322], [7.844, 4.395, 19.661], [2.777, 1.703, 17.7], [2.61, 1.996, 23.004], [4.341, 9.636, 19.83], [2.608, 5.771, 21.62], [2.612, 4.466, 17.903], [1.123, 5.794, 15.892], [7.787, 0.412, 18.042], [7.86, 0.846, 23.44], [9.611, 7.237, 23.014], [0.86, 8.532, 23.39], [6.111, 7.24, 23.016], [4.362, 7.122, 19.37], [7.855, 8.531, 23.392], [6.189, 7.022, 17.435], [9.777, 6.445, 15.75], [2.302, 2.952, 15.332], [2.673, 9.708, 17.849], [6.512, 8.668, 16.212], [9.773, 9.543, 17.791], [3.904, 5.75, 15.927], [7.799, 10.114, 16.086], [9.241, 2.789, 15.393], [7.78, 1.868, 19.599], [3.77, 8.181, 13.506], [9.685, 6.864, 17.674], [6.777, 2.506, 9.89], [9.694, 9.758, 15.819], [5.877, 4.492, 14.682]]}, "run_times": ["melt and quench of 2 cells with the learned potential PET-MAD, 64 runs (158 atoms): 4,064 to 5,571 s each on 4 vCPUs (AMD EPYC).", "r²SCAN relaxation, 126 runs (158 atoms): 115 to 1,168 s each on 16 vCPUs (AMD EPYC, Intel Xeon).", "HSE06 single point, 4 runs (158 atoms): 514 to 966 s each on 16 vCPUs (AMD EPYC, Intel Xeon)."]}